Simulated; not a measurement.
{"formula": "PbCdI4", "space_group": "C2/m", "property": "orbital make-up of the electronic states", "method": {"name": "r²SCAN+rVV10, with Löwdin's projections of the states", "program": "our DFT code", "known_error": "In our tests on 61 crystals, our DFT code and VASP agreed within 0.05 eV on a centre and 1 point on a share nine times in ten, but another choice of orbitals often changes a share by 10 to 60% of itself, and typically moves a centre by 0.1 eV, or by 0.3 for an early metal's d and 0.7 for a metal's p."}, "notes": ["Our DFT code projects the states on free atoms' orbitals, made orthogonal by Löwdin's method, and our own script averages over energy, so counts and shares are approximate.", "A shell's centre is the mean energy of the middle 80% of its filled states, over all its element's atoms, and its marks are the means around their 10% and 90% points. Its count includes its share of the bonds, so a formally empty shell has one too.", "In our tests against measurement (in arXiv:1505.05245 and arXiv:2007.11150), r²SCAN put the d states of Zn and Cd 1.6 to 3.2 eV too high.", "Energies are from the valence-band top, and states are counted down to −17 eV. A shell may have gaps between its marks, so its centre is a mean and needn't be a level. Weight in a distant band can pull a mark far out, and the centre too.", "The shares of the highest filled and the lowest empty state are means over any states that are degenerate with them. Those within 0.3 eV can differ, since a flatter band nearby can outweigh that state.", "These states are calculated without spin–orbit coupling, which would split I 5p and Pb 6p.", "The remaining notes are on the crystal's structure and ground state.", "Without spin–orbit coupling, the gap in r²SCAN+rVV10 of a halide of Tl or Pb is typically about 10% too narrow.", "With spin–orbit coupling a gap in r²SCAN+rVV10 is usually too narrow, so it needn't be nearer the real one than the gap without."], "caution": "Some of these results are doubtful; see the notes after them.", "values": {"filled_shells": {"Pb 6s": {"electrons_per_atom": 2.0, "centre_eV": -6.93, "lower_mark_eV": -8.9, "upper_mark_eV": -1.1}, "Pb 6p": {"electrons_per_atom": 1.6, "centre_eV": null, "lower_mark_eV": null, "upper_mark_eV": -1.5}, "Cd 4d": {"electrons_per_atom": 10.0, "centre_eV": -8.11, "lower_mark_eV": -8.2, "upper_mark_eV": -8.0}, "I 5p": {"electrons_per_atom": 5.4, "centre_eV": -1.74, "lower_mark_eV": -3.4, "upper_mark_eV": -0.6}}, "shares_within_0.3_eV_of_the_valence_band_top_percent": {"I 5p": 85, "Pb 6s": 14, "the rest": 1}, "shares_within_0.3_eV_of_the_conduction_band_bottom_percent": {"I 5p": 32, "Pb 6p": 5, "the rest": 63}, "shares_of_the_highest_filled_state_percent": {"I 5p": 83, "Pb 6s": 15, "the rest": 1}, "shares_of_the_lowest_empty_state_percent": {"I 5p": 27, "the rest": 73}}, "structure": {"cell": {"a": 15.826, "b": 4.379, "c": 7.738, "beta": 118.32}, "sites": [["Pb", "2a", 0, 0, 0], ["Cd", "2d", 0, 0.5, 0.5], ["I", "4i", 0.1258, 0, 0.7733], ["I", "4i", 0.3697, 0, 0.6823]], "relaxed_in": "r²SCAN+rVV10", "starting_structure": "a calculated one, made by putting other elements into a structure from the Materials Project or the Crystallography Open Database and relaxing it with the learned potential PET-OMat"}, "ground_state": {"method": "r²SCAN+rVV10", "program": "our DFT code", "energy_above_hull_meV_per_atom": 16, "magnetic_order": "none"}, "notes_on_the_results": {"notes": ["Part of Pb 6p lies far down, among the s bands, which pull its lower mark down to −12.0 eV, and can pull its centre too, which comes out at −3.50 eV, so neither is given as a value.", "The rest of the states lies in shells that aren't named, such as most elements' outer s, or in no orbital, as between the atoms. At the conduction-band bottom it is so large that the named shells are a poor description. Most metals' empty p shells aren't projected on, so their neighbours' counts and shares take in part of that weight."]}, "run_times": {"this_property": ["Our DFT code, r²SCAN+rVV10 single point with density of states (6 atoms, 144 k-points, 1,352-point k-mesh for the density of states): 31 s on 16 vCPUs (Intel Xeon)."]}}